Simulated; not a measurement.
{"formula": "Ba3V2S8", "space_group": "R-3m", "property": "orbital make-up of the electronic states", "method": {"name": "r²SCAN+rVV10, with Löwdin's projections of the states", "program": "our DFT code", "known_error": "In our tests on 61 crystals, our DFT code and VASP agreed within 0.05 eV on a centre and 1 point on a share nine times in ten, but another choice of orbitals often changes a share by 10 to 60% of itself, and typically moves a centre by 0.1 eV, or by 0.3 for an early metal's d and 0.7 for a metal's p."}, "notes": ["Our DFT code projects the states on free atoms' orbitals, made orthogonal by Löwdin's method, and our own script averages over energy, so counts and shares are approximate.", "A shell's centre is the mean energy of the middle 80% of its filled states, over all its element's atoms, and its marks are the means around their 10% and 90% points. Its count includes its share of the bonds, so a formally empty shell has one too.", "Energies are from the valence-band top, and states are counted down to −17 eV. A shell may have gaps between its marks, so its centre is a mean and needn't be a level. Weight in a distant band can pull a mark far out, and the centre too.", "The shares of the highest filled and the lowest empty state are means over any states that are degenerate with them. Those within 0.3 eV can differ, since a flatter band nearby can outweigh that state.", "The rest of the states lies in shells that aren't named, such as most elements' outer s, or in no orbital, as between the atoms. Most metals' empty p shells aren't projected on, so their neighbours' counts and shares take in part of that weight.", "The empty d shell of Ba is projected on for the shares, and not for the counts.", "The d shell of Ba is wide enough to take in part of the neighbours' states, so its weight in the filled states can be too high.", "These states are calculated without spin–orbit coupling, which would split Ba 5p.", "The remaining notes are on the crystal's structure and ground state.", "The gap in r²SCAN+rVV10 is typically 20 to 30% too narrow, by our tests."], "values": {"filled_shells": {"Ba 5p": {"electrons_per_atom": 6.0, "centre_eV": -12.33, "lower_mark_eV": -13.0, "upper_mark_eV": -11.4}, "V 3d": {"electrons_per_atom": 3.7, "centre_eV": -2.55, "lower_mark_eV": null, "upper_mark_eV": -1.5}, "S 3p": {"electrons_per_atom": 4.8, "centre_eV": -2.07, "lower_mark_eV": -3.5, "upper_mark_eV": -0.6}}, "shares_within_0.3_eV_of_the_valence_band_top_percent": {"S 3p": 95, "Ba 5d": 3, "V 3d": 1, "the rest": 1}, "shares_within_0.3_eV_of_the_conduction_band_bottom_percent": {"V 3d": 69, "S 3p": 19, "Ba 5d": 5, "the rest": 6}, "shares_of_the_highest_filled_state_percent": {"S 3p": 99, "the rest": 1}, "shares_of_the_lowest_empty_state_percent": {"V 3d": 71, "S 3p": 14, "Ba 5d": 7, "the rest": 8}}, "structure": {"cell": {"a": 6.659, "c": 26.192}, "sites": [["Ba", "3a", 0, 0, 0], ["Ba", "6c", 0, 0, 0.2096], ["V", "6c", 0, 0, 0.4077], ["S", "6c", 0, 0, 0.3265], ["S", "18h", 0.1613, 0.8387, 0.1043]], "relaxed_in": "r²SCAN+rVV10", "starting_structure": "a calculated one from the Open Quantum Materials Database"}, "ground_state": {"method": "r²SCAN+rVV10", "program": "our DFT code", "energy_above_hull_meV_per_atom": 0, "magnetic_order": "none"}, "notes_on_the_results": {"notes": ["Part of V 3d lies far down, among the s bands, which pull its lower mark down to −5.8 eV, so that isn't given as a value.", "The highest energy at which Ba 5p holds most of the states is −12.09 eV, with no empty range between that and the next filled states."]}, "run_times": {"this_property": ["Our DFT code, r²SCAN+rVV10 single point with density of states, 2 runs (13 atoms, 5×5×5 k-mesh, 10×10×10 k-mesh for the density of states): 20 to 31 s each on 16 vCPUs (AMD EPYC).", "Of these, the runs added for the analysis of the shells (methods run: r²SCAN+rVV10) used 5.3 vCPU-minutes.", "Of these, the runs added for the analysis of the band edges (methods run: r²SCAN+rVV10) used 8.3 vCPU-minutes.", "A calculation may also rest on runs that weren't added for it."]}}